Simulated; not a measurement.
{"fragment": "CO", "formula": "CO", "covered_by": "CO*, 6 in the cell, or 6.0 a nm²", "face": "Rh(111)", "about": "Part of a network of reactions for the thermal atomic layer deposition of Rh on itself. The slab was cut from the crystal at rev-vdW-DF2's lattice (a = 3.811 Å), and is 6.6 Å thick, with its lowest 50% of atoms held. In rev-vdW-DF2's tests of this slab with Cl, CO and an adatom, a finer k-mesh than the energies' moved an energy of adsorption by up to 0.01 eV (0.6%), a wider cell (where the site was the same) by 0.04 eV (2.1%), and more held layers by 0.06 eV (3.0%), where the percentages are of those energies' mean size. The clean slab has no moment in rev-vdW-DF2, but r²SCAN+rVV10 has a magnetic state that is 3 meV an atom lower, which isn't used.", "method": "Plane-wave PAW DFT in our DFT code. rev-vdW-DF2 made the structures and vibrations, from starts that learned potentials proposed, and r²SCAN+rVV10, optB88-vdW and RPBE are single points on those structures. optB88-vdW is close kin to rev-vdW-DF2, so their agreement shows little. RPBE has no dispersion, so it binds large fragments too weakly, to the slab and to each other. A star marks what is adsorbed. Energies are electronic, with no zero-point energy unless they say so. PET-MAD ran with D3 dispersion. The slab is Rh64, with its lowest 32 atoms held, in a cell of 1.01 nm² by 22.5 Å, with a dipole correction. Its k-mesh is 2×2 shifted for structures and 3×3 shifted for energies, which are extrapolated from a Gaussian smearing of 0.2 eV. Each energy had a search for lower electronic states. rev-vdW-DF2's also tested for a magnet, and the other methods have spin only where it found one. In a bond or a structure the slab's atoms are marked (s) and the layer's (l), and z is from the slab's highest atom under the layer alone. Atoms count as bonded within 1.22 times the sum of their covalent radii plus 0.1 Å, and hollows of different stacking aren't told apart. Wavenumbers are with the slab held still, so by the reduced mass the stretch of a bond to one of its atoms is too low, by up to about half where that atom is much the lighter. The layer is held still too, so the stretch of a heavy atom's bond to one of its light atoms can be several times too low. The layer's copies are spectators, and whatever the equation names is added to them. Every structure has that same count, which stay whole on the slab but are arranged anew, and its energy is taken against the layer alone, as its own search arranged it, which needn't be the lowest way. What is added can squeeze the spectators into the rest of a small cell, which can cost more than on a wide face at this coverage. Only a metal atom that is added, bare or in a complex, may bond to spectators, and not if one of its ligands is their like. Any other bond to one counts as another species, and so as another step. Whether such a layer would form, or last at a process's temperature, isn't tested here.", "the_layer_alone_in_rev-vdW-DF2": {"copies_by_their_bonds": {"C to 3 Rh": 6}}, "known_errors": ["Against 9 binding energies of H, O and small molecules on Ru, Rh and Ir, derived from measurements, the mean absolute error was 0.33 eV (29% of the mean size) in rev-vdW-DF2, 0.49 (43%) in r²SCAN+rVV10, 0.33 (29%) in optB88-vdW and 0.29 (25%) in RPBE. In rev-vdW-DF2, all of them were too strong. RPBE's error is mostly that of NH₃ and two alkanes, which it binds too weakly or not at all. In rev-vdW-DF2, 7 differences between them of over 0.2 eV (0.61 on average) were 25% off, and 100% had the right sign. So rev-vdW-DF2 missed our pass mark (0.2 eV and 25%, with differences under 50% off and 85% right in sign). Trends between faces are barely tested. No measured case had a halogen, a precursor or a large ligand, or was on Mo or a compound.", "That check is of clean faces. Among spectators only two values were checked, water's binding among O on Ru and CO's barrier to burning among O on Rh (with 0.44 of a layer, against the measured 0.5), and the mean absolute error was 0.18 eV (20% of the mean size) in rev-vdW-DF2, 0.33 (37%) in r²SCAN+rVV10, 0.18 (21%) in optB88-vdW and 0.27 (30%) in RPBE. These are too few for a pass.", "A lower arrangement may exist. A fragment that is no step's reactant has seldom had such a start.", "Of 161 random states and tops on covered faces, a search twice as long from another seed found one lower by over 0.1 eV for 29 (18%), by 1.12 eV at most, and only a higher one for 25. It found one for 1 of the 2 that had none.", "In 14 random cases with no spin in the narrower cells, VASP's r²SCAN+rVV10 gave the saddles' heights over their two ends within 0.008 eV of this program's on average (1.0% of their mean size), and 0.04 eV at worst."], "search": "The learned potential PET-MAD relaxed 56 starts, and then 32 changes to the lowest. Another learned potential relaxed the lowest again. DFT relaxed 5 of the proposed structures.", "reaction": "CO(g) → CO*", "its_energy_eV": {"covered": {"rev-vdW-DF2": -1.9, "r²SCAN+rVV10": -2.11, "optB88-vdW": -1.87, "RPBE": -1.37, "range": "0.74 eV, 41% of their mean size (0.24 eV without RPBE)", "signs": "agree"}, "clean": {"rev-vdW-DF2": -2.1, "r²SCAN+rVV10": -2.3, "optB88-vdW": -2.0, "RPBE": -1.58}}, "rise_from_the_clean_face_eV": {"rev-vdW-DF2": 0.2, "r²SCAN+rVV10": 0.19, "optB88-vdW": 0.13, "RPBE": 0.21, "range": "0.08 eV, 44% of their mean size (0.07 eV without RPBE)", "signs": "agree"}, "in_rev-vdW-DF2": {"bonded": "C to 1 Rh", "bonded_on_the_clean_face": "C to 3 Rh", "bonds_to_the_slab_Å": {"C1–Rh(s)": [1.85]}, "own_bonds_Å": {"C1–O2": 1.15}, "bader_charge_e": -0.05, "bader_charges_e": {"C1": 1.0, "O2": -1.05}, "work_function_eV": {"the_layer_alone": 6.9, "with_it": 6.9}, "wavenumbers_cm-1": "62 72 373 396 427 2025", "to_the_nearest_spectators_Å": ["C1–C(l) 3.34", "C1–C(l) 3.36", "C1–C(l) 3.88"], "structure_Å": "C1 0.00 0.00 1.83; O2 -0.01 0.17 2.96; Rh(s) 0.02 -0.31 0.00; C(l) -2.69 -1.91 1.33; C(l) 2.72 -1.90 1.33; C(l) -2.66 2.79 1.33"}, "run_times": ["a search for a fragment's layers with the learned potential PET-MAD (104 atoms): 1,546 s on 16 vCPUs (AMD EPYC).", "anneals by molecular dynamics, and relaxations with a learned potential, and not DFT (76 atoms): 81 s on one shared H100.", "relaxations with a learned potential, and not DFT, 2 runs (76 to 78 atoms): 2 s each on one shared H100.", "rev-vdW-DF2 relaxation of a slab in our DFT code, 9 runs (76 to 78 atoms): 43 to 188 s each on 16 vCPUs (AMD EPYC, Intel Xeon).", "rev-vdW-DF2 single point on a slab in our DFT code, with a search for lower electronic states, 5 runs (76 to 78 atoms): 33 to 969 s each on 16 vCPUs (AMD EPYC, Intel Xeon).", "a search for a fragment's poses with the learned potential PET-MAD (66 atoms): 106 s on 16 vCPUs (AMD EPYC).", "a search for a fragment's poses among spectators with the learned potential PET-MAD (78 atoms): 159 s on 16 vCPUs (AMD EPYC).", "r²SCAN+rVV10 single point on a slab in our DFT code, with a search for lower electronic states, 2 runs (76 to 78 atoms): 181 to 191 s each on 16 vCPUs (AMD EPYC, Intel Xeon).", "optB88-vdW single point on a slab in our DFT code, with a search for lower electronic states, 2 runs (76 to 78 atoms): 56 to 95 s each on 16 vCPUs (AMD EPYC).", "RPBE single point on a slab in our DFT code, with a search for lower electronic states, 2 runs (76 to 78 atoms): 45 to 114 s each on 16 vCPUs (AMD EPYC, Intel Xeon).", "rev-vdW-DF2 force constants of an adsorbate by finite differences in our DFT code (78 atoms): 252 s on 16 vCPUs (Intel Xeon)."]}